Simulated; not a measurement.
{"formula": "Ca2P2O7", "space_group": "C2/m", "property": "refractive index and optical absorption", "method": {"name": "r²SCAN by independent particles, moved to HSE06's gap, without excitons, local fields, phonons or spin–orbit coupling", "program": "dft", "known_error": "In our tests on 54 crystals with direct gaps over 1.2 eV, it missed the refractive index measured below the gap by 3% on average, while Abbe numbers were about a quarter too high, and absorption near the edge was often only half the measured."}, "notes": ["The onsets share the error of HSE06's gap. In our tests on 19 crystals other than halides to which it gave over 6 eV, HSE06 missed the measured gap, mostly an edge of absorption, by 0.65 eV on average, and was usually too narrow.", "The remaining notes are on the crystal's structure and ground state.", "The gap in r²SCAN is typically 20 to 30% too narrow, by our tests."], "caution": "The crystal's structure or ground state is in some doubt; see the notes after the results.", "values": {"refractive_index_at_long_wavelengths": 1.61, "electronic_permittivity": 2.58, "refractive_index_at_589_nm": 1.62, "refractive_index_at_589_nm_by_polarisation": {"at 17° from c": 1.6, "at 27° from a": 1.62, "along b": 1.63}, "birefringence_at_long_wavelengths": 0.022, "birefringence_at_589_nm": 0.023, "abbe_number": 78, "onset_of_direct_absorption_at_1_per_μm_eV": 7.83, "onset_above_band_gap_eV": 0.66, "onset_of_direct_absorption_at_10_per_μm_eV": 8.68, "direct_absorption_at_589_nm_per_μm": 0, "efficiency_of_an_ideal_solar_cell_0.5_μm_thick_by_direct_absorption_percent": 0.0}, "measured": ["Measured on Ca2P2O7 (phase not stated): refractive index 1.585 (at 589 nm).", "Measured on Ca2P2O7 (phase not stated): refractive index 1.63 (at 589 nm, in the basal plane).", "Measured on Ca2P2O7 (phase not stated): refractive index 1.624 (at 589 nm, in the basal plane).", "Measured on Ca2P2O7 (β, P41): refractive index 1.63 (at 589 nm, in the basal plane)."], "structure": {"cell": {"a": 6.875, "b": 9.127, "c": 4.659, "beta": 100.85}, "sites": [["Ca", "4g", 0, 0.3083, 0], ["P", "4i", 0.214, 0, 0.413], ["O", "2c", 0, 0, 0.5], ["O", "4i", 0.3599, 0, 0.7012], ["O", "8j", 0.2263, 0.1388, 0.2355]], "relaxed_in": "r²SCAN", "starting_structure": "a calculated one from the Open Quantum Materials Database"}, "ground_state": {"method": "r²SCAN", "program": "dft", "energy_above_hull_meV_per_atom": 21, "magnetic_order": "none"}, "notes_on_the_results": {"notes": ["Every transition is moved up by 1.20 eV, which makes the least direct gap 7.42 eV, as in HSE06. The band gap in HSE06 is 7.18 eV, and without phonons nothing is absorbed between the two.", "The transition across r²SCAN's least direct gap, at Γ, is weak: its Kane energy 2|p|²/m is 0.43 eV, as a mean over polarisations. The first transition at that point whose mean Kane energy is 1 eV or more lies 1.22 eV higher.", "Direct absorption that is under 1 per μm, but can still matter in a thick piece, begins at the least direct gap of 7.42 eV.", "Some polarisation reaches 1 per μm at 7.55 eV, and at 8.42 eV all of them do, a spread of 0.87 eV. The first polarisation lies at 29° from c and the last at 34° from a, 85° apart.", "Up to 14 eV, the mean ε₂, smoothed by 0.1 eV, has a peak of 4.1 at 11.6 eV.", "The remaining notes are on the crystal's structure and ground state.", "The crystal's relaxation began in space group Cm with 11 atoms in the primitive cell, and ended within 0.03 Å of the higher symmetry of space group C2/m.", "The crystal lies 21 meV per atom above another structure of this formula, in space group P4_1."]}, "run_times": {"this_property": ["HSE06 single point with band energies (11 atoms, 36 k-points, bands at 4 k-points): 10 s on 16 vCPUs (AMD EPYC).", "r²SCAN single point with independent-particle optics (11 atoms, 120 k-points, 60-point k-mesh for the optics, 81 bands, k·p interpolation between the k-points): 41 s on 4 vCPUs (AMD EPYC).", "r²SCAN single point with independent-particle optics (11 atoms, 120 k-points, 1 k-point for the optics, 33 empty bands): 11 s on 4 vCPUs (AMD EPYC).", "Together these used 6.1 vCPU-minutes."]}}